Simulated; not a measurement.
{"molecule": "AlH(OH)2", "what": "The cross section and rate for the ionisation of hydridodihydroxoaluminium by electrons, with its polarisability, in the gas", "formula": "H3AlO2", "ligands": {"OH": "hydroxo"}, "about": "Each species is calculated as one molecule in vacuum, in its lowest form found. Molecules are chosen to fill series, and some have never been made.", "series": ["The ions of MH(OH)2, in the gas", "The ions of Al(OH)2X, in the gas", "The ions of AlHX2, in the gas", "The ions of AlH₃₋ₙ(OH)ₙ, in the gas", "The ions of AlH(OH)ₙ, in the gas"], "method": {"structure": "The lowest form found of the neutral, a singlet, from starts that the learned potential OrbMol-v2 proposed. It was relaxed in ωB97X-D3(BJ), in PySCF.", "cross_section": "The binary-encounter-Bethe (BEB) model of Kim and Rudd (Phys. Rev. A 50, 3954), a formula with no fitted constant, on the binding and kinetic energies of Hartree–Fock orbitals from PySCF 2.15.1. Those are in def2-TZVP. The level with the largest share (50%) of the orbital that ωB97X-D3(BJ)'s ion lacks is moved to ωB97M-V's vertical ionisation energy, as is any that lies above that, and the others keep Hartree–Fock's energies, which are often too deep. The rates depend strongly on those levels, so they're rougher than the peak. It's the total over all the ions that a collision gives, but leaves out excitation followed by autoionisation. Orbitals of like energies are listed together. Atoms beyond Ne have that basis uncontracted, and SBKJC core potentials, after Huo and Kim (Chem. Phys. Lett. 319, 576). Ionisation from those cores is left out.", "on_G₀W₀'s_levels": "The same sum, on ωB97X-D3(BJ)'s orbitals in that basis, with their binding energies from PySCF's G₀W₀ (density-fitted, by analytic continuation), and with no level moved. Each estimates a band of the photoelectron spectrum, without spin–orbit coupling, though beyond about 20 eV a real band often breaks up into satellites. Levels that DFT puts deeper than 40 eV only keep DFT's energies, and are marked so. A level's make-up is Löwdin's, in the free atoms' orbitals.", "dipole_and_polarisability": "ωB97M-V without its VV10 term, in PySCF, with all electrons in x2c-TZVPPall and diffuse functions. The polarisability is the electronic part alone, from the dipole in small static fields."}, "checks_against_measurements": ["On 13 measured peak cross sections of main-group molecules (etchants, CO2 and halides of Si, Ga, Ge and Sn), BEB on Hartree–Fock's levels is off by a mean of 1.54 Å² (20.6%), and it misses the limits that were set beforehand (20% in values, 50% in their differences, and 85% of those with the right sign). Its mean signed error is -9.8%, and its largest is 3.71 Å². Its differences between related molecules are 38% off, and 10 of the 11 that are clearly not zero have the right sign. On those 13, BEB on G₀W₀'s levels is off by 22.7%, and misses the limits too. On 7 more (alcohols, oxides of nitrogen and C2H2), which are too few to judge, the two are off by 12.5% and 20.6%, or 16.1% and 19.5% with a rough value for SiMe4.", "The rates, and the cross sections away from the peak, aren't checked.", "On 240 measured photoelectron bands up to 20 eV, of 50 small closed-shell molecules with no metal (matched in order), G₀W₀ is off by a mean of 0.24 eV (1.6%) and at most 1.0 eV, which passes the limit of 3% that was set beforehand. On 58 measured first bands of closed shells, many with heavy atoms, G₀W₀ is off by a mean of 0.15 eV (1.3%) and at most 0.5 eV, which passes the limit of 3% that was set beforehand. Radicals' aren't checked.", "On 16 measured polarisabilities (of hydrides, halides, three metallocenes and OsO4), ωB97M-V is off by a mean of 0.31 Å³ (3.6%), which passes the limit of 6% that was set beforehand, as do its trends. It had no case like this one, so this counts as unchecked."], "doubts": ["Some of these results are doubtful; see the notes after them."], "vertical_ionisation_energy_eV": {"ωB97M-V": 11.7, "PBE0-D3(BJ)": 11.32, "r²SCAN-D4": 11.02, "B2GP-PLYP-D3(BJ)": 12.14, "CCSD(T)": 12.02}, "Hartree–Fock_orbitals_[binding_eV,kinetic_eV,electrons]": [[12.6, 23.9, 2, "moved to the ionisation energy"], [13.3, 57.9, 2], [13.9, 53.6, 2], [14.2, 58.4, 2], [14.8, 48.1, 2], [18.2, 50.8, 2], [18.9, 46.2, 2], [35.5, 72.1, 4], [558.8, 794.4, 4]], "BEB_cross_section_Å²": {"12 eV": 0.0307, "15 eV": 0.52, "20 eV": 1.88, "30 eV": 3.98, "50 eV": 5.81, "70 eV": 6.34, "100 eV": 6.34, "200 eV": 5.24, "500 eV": 3.18, "1000 eV": 1.95}, "its_peak": {"eV": 84, "Å²": 6.4}, "BEB_rate_coefficient_for_Maxwellian_electrons_m³_per_s": {"kT = 2 eV": {"value": 7.2e-17, "with_the_methods'_highest_and_lowest_ionisation_energies": [6.1e-17, 9.6e-17]}, "kT = 3 eV": {"value": 7.9e-16, "with_the_methods'_highest_and_lowest_ionisation_energies": [7.2e-16, 9.5e-16]}, "kT = 5 eV": {"value": 6.4e-15, "with_the_methods'_highest_and_lowest_ionisation_energies": [6.1e-15, 7.1e-15]}, "kT = 10 eV": {"value": 3.9e-14, "with_the_methods'_highest_and_lowest_ionisation_energies": [3.7e-14, 4.1e-14]}}, "on_G₀W₀'s_levels": {"G₀W₀_levels_[binding_eV,kinetic_eV,electrons,make-up]": [[12.0, 35.8, 2, "45% O 2p, 40% H 1s"], [12.1, 59.1, 2, "99% O 2p"], [12.7, 53.1, 2, "88% O 2p"], [12.8, 59.4, 2, "93% O 2p"], [13.7, 38.5, 2, "52% O 2p, 22% H 1s"], [17.2, 52.4, 2, "74% O 2p"], [17.9, 45.9, 2, "71% O 2p"], [30.8, 72.7, 4, "74% O 2s"], [522.4, 793.9, 4, "100% O 1s", "DFT's"]], "BEB_cross_section_Å²": {"15 eV": 0.721, "20 eV": 2.24, "30 eV": 4.46, "50 eV": 6.44, "70 eV": 6.98, "100 eV": 6.96, "200 eV": 5.73, "500 eV": 3.46, "1000 eV": 2.12}, "its_peak": {"eV": 82, "Å²": 7.04}, "BEB_rate_coefficient_for_Maxwellian_electrons_m³_per_s": {"kT = 2 eV": 8.9e-17, "kT = 3 eV": 9.6e-16, "kT = 5 eV": 7.6e-15, "kT = 10 eV": 4.4e-14}, "agreement": "Its first level, at 12.03 eV, is 3% above ωB97M-V's vertical ionisation energy. Its peak is 10% above that on Hartree–Fock's levels, and its rate at kT = 3 eV is 22% above theirs."}, "in_ωB97M-V": {"dipole_moment_D": 1.3, "mean_polarisability_Å³": 5.08}, "atoms_in_ωB97X-D3(BJ)_Å": "Al 0.000 0.000 0.000; H 0.345 0.910 -1.230; O 0.868 0.055 1.459; H 1.611 0.635 1.622; O -1.294 -1.085 -0.125; H -1.566 -1.666 0.585", "notes_on_the_results": {"doubts": ["In B2GP-PLYP-D3(BJ), AlH(OH)2⁺ at the neutral's structure slid away from the electronic state that it started in."]}, "run_times": ["ωB97X-D3(BJ) relaxations of a neutral species, with its vibrations, and its single points in four functionals and with spin–orbit coupling, and its ions at that structure, its Hartree–Fock orbitals and its dipole in small fields, in PySCF (6 atoms): 190 s on 4 vCPUs (Intel Xeon).", "ωB97X-D3(BJ) single points of a neutral and its cation, with the neutral's Hartree–Fock orbitals and G0W0 levels, in PySCF (6 atoms): 22 s on 4 vCPUs (AMD EPYC)."]}